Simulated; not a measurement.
{"formula": "Y3SiTe2", "space_group": "Immm", "property": "surface energy and work function", "of": {"face": "(0 1 1)", "termination": "half a plane of Y, with Te at 0.95 Å beneath it as cut"}, "method": {"name": "r²SCAN+rVV10 on a slab", "program": "dft", "known_error": "In our r²SCAN tests, work functions were 0.2 eV too low on average and up to 0.7 (37 faces of 16 crystals), and five elements' mean surface energies within 21% of measurement; compounds' are untested."}, "notes": ["The surface stress is rough: in our test on one face of a metal, it went from 0.8 to 1.9 N/m with the mesh and the thickness.", "The cut leaves half of one plane on each side, and a face that ends in a whole plane can have very different values.", "The cut breaks 13.1 Y–Te (3.03 to 3.10 Å) and 3.3 Y–Si (3.01 Å) bonds per nm², for the two new faces together.", "The slab is bare and stoichiometric. A learned potential (PET-OMat) chose its cut and starting positions, from which r²SCAN+rVV10 relaxed it. A reconstruction may have been missed, and no other thickness was tried.", "The values leave out spin–orbit coupling."], "values": {"surface_energy_J_per_m2": 1.13, "work_function_eV": 2.58, "tensile_surface_stress_averaged_over_directions_N_per_m": 0.6, "outer_atoms_move_out_from_slab_middle_A": {"Y": -0.51}}, "structure": {"cell": {"a": 4.247, "b": 6.022, "c": 13.027}, "sites": [["Y", "2a", 0, 0, 0], ["Y", "4i", 0, 0, 0.3546], ["Si", "2d", 0.5, 0, 0.5], ["Te", "4j", 0.5, 0, 0.1735]], "relaxed_in": "r²SCAN+rVV10", "starting_structure": "a calculated one, made by putting other elements into a structure from the Materials Project or the Crystallography Open Database and relaxing it with the learned potential PET-OMat", "slab": {"atoms": 36, "thickness_A": 16.4, "surface_cell": {"a": 7.48, "b": 8.49, "gamma": 106.5}}}, "ground_state": {"method": "r²SCAN+rVV10", "program": "dft", "energy_above_hull_meV_per_atom": 20, "magnetic_order": "none"}, "notes_on_the_results": {"notes": ["Another cut of this face gives 1.11 J/m², as the mean of its two sides.", "Another cut of this face gives 1.04 J/m², as the mean of its two sides.", "The remaining notes are on the crystal's structure and ground state.", "The crystal lies 20 meV per atom above another structure of this formula, one built by analogy with a form of Nd₃SiTe₂, in space group Fddd."]}, "run_times": {"this_property": ["The learned potential PET-OMat, first guess at the structure, which DFT may not use (6 atoms): 17 s on 4 vCPUs (AMD EPYC).", "The learned potential PET-OMat, screening and relaxations of candidate slabs, 3 runs (at most 112 atoms): from 19 s (1 face) to 2.0 min (14 faces) on 16 vCPUs, summing to 2.8 min.", "r²SCAN+rVV10 relaxation in a fixed cell, 5 runs (cell with vacuum): from 11 s (12 atoms, 54 k-points, 4 steps) to 76 s (36 atoms, 25 k-points, 4 steps) on 16 vCPUs, summing to 4.2 min.", "r²SCAN+rVV10 single point, 9 runs: from 13 s (6 atoms, 1,430 k-points) to 2.5 min (36 atoms, 56 k-points, cell with vacuum) on 16 vCPUs, summing to 7.8 min.", "Together these used 4.0 vCPU-hours.", "These runs were for 5 cuts of its faces together."]}}